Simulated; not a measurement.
{"formula": "YNiRh2B", "space_group": "P4/mmm", "property": "optical response and colour of a metal", "method": {"name": "r²SCAN", "program": "dft", "known_error": "In our tests on 21 metals, its reflectance near 633 nm missed the measured one by 4 percentage points in the median, but by 19 to 28 in copper, TiN and AuAl₂, and in an earlier test by 38 in VN."}, "notes": ["The spectrum is that of independent particles, without local fields or spin–orbit coupling. The free electrons' damping isn't calculated, but taken as 0.1 eV. The transitions between bands are smeared by 0.1 eV, and their lifetimes, which would smooth peaks and dips, are left out.", "A reflectance is a flat surface's at normal incidence, and the colour is that of its mirror reflection in daylight. They and ε are means over polarisations. The film is free-standing and has that mean ε, and the sunlight is AM1.5G. The sphere is far smaller than the wavelength, and a value for a range is a mean over photon energy.", "The lowest plasmon is taken as the first energy at which ε₁ rises through zero with an ε₂ under 2, or under 5 if that zero is sharp. The strongest peak of energy loss can lie far higher. Over 8 eV ε₁ often grazes zero, so the plasmon can be many eV wide, and another zero could have counted. Its energy hasn't been tested against measurement."], "values": {"unscreened_plasma_energy_of_free_electrons_eV": 1.98, "least_unscreened_plasma_energy_over_polarisations_eV": 1.49, "polarisation_of_plasmon_and_onset": "across c", "lowest_plasmon_eV": 14.07, "interband_onset_eV": null, "reflectance_percent": {"450 nm": 51, "550 nm": 60, "633 nm": 61, "650 nm": 60}, "permittivity_at_633_nm": {"ε1": 4.7, "ε2": 37}, "interband_ε2": {"0.5 eV": 7.6, "0.75 eV": 18, "1 eV": 22, "1.25 eV": 31, "1.5 eV": 32, "2 eV": 35, "3 eV": 12, "5 eV": 8.2}, "colour_CIELAB": {"L*": 82, "a*": -4, "b*": 8, "C*": 9}, "sunlight_absorbed_by_an_opaque_piece_percent": 44, "daylight_through_a_10_nm_film_percent": 15, "width_of_hyperbolic_range_eV": 0.0, "absorption_of_a_small_sphere_in_water_um2_per_um3": {"400 to 700 nm": 14, "700 to 1350 nm": 2.6}, "mean_interband_ε2_from_800_to_2500_nm": 23}, "structure": {"cell": {"a": 4.18, "c": 3.974}, "sites": [["Y", "1a", 0, 0, 0], ["Ni", "1c", 0.5, 0.5, 0], ["Rh", "2e", 0, 0.5, 0.5], ["B", "1d", 0.5, 0.5, 0.5]], "relaxed_in": "r²SCAN", "starting_structure": "a calculated one from the Open Quantum Materials Database"}, "ground_state": {"method": "r²SCAN", "program": "dft", "energy_above_hull_meV_per_atom": 0, "magnetic_order": "none"}, "notes_on_the_results": {"notes": ["The free electrons' plasma energy is 1.98 eV (2.2 across c and 1.5 along c). The plasmon is given for light polarised across c, where the crystal conducts best. That polarisation's ε₁ first rises through zero at 0.32 eV, but with an ε₂ of 23 that is too damped to count as a plasmon. The lowest zero that is sharp, or has little loss, is the plasmon at 14.07 eV.", "Up to 8 eV, the mean ε₂ of the transitions between bands has a local peak of 37 at 1.9 eV. For light polarised across c, the ε₂ of the transitions between bands is already over 1 at 0.3 eV, the lowest energy that is looked at, so no onset is given. A clear window, in which it stays under 1 just above the plasmon, is looked for only where the plasmon lies under 5 eV.", "At 633 nm, by axis, ε is 8.1 + 31i across c and −2.0 + 47i along c. Depending on the polarisation, it reflects 58% across c and 67% along c, a contrast of 9 points.", "The absorption of a small sphere of it in water has no strong, clear peak between 0.5 and 5 eV, but rises to 52 μm² per μm³ by 5 eV. The sphere's plasmon needs ε₁ near −3.5 and a small ε₂.", "From 5.41 eV to 5.87 eV, ε₁ is negative for one polarisation and positive for another, and that is the widest of several such stretches. But to count as hyperbolic it has to be larger in size than ε₂ in both, and no such range is 0.05 eV wide. Within that stretch it comes nearest at 5.64 eV, where ε is −1.0 + 9.0i across c and 1.1 + 9.8i along c."]}, "run_times": {"this_property": ["r²SCAN single point with independent-particle optics (5 atoms, 864 k-points, 43 empty bands): 3.5 min on 4 vCPUs (AMD EPYC)."]}}